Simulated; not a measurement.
{"formula": "Nb12RuAl3", "space_group": "Pmmm", "property": "orbital make-up of the electronic states", "method": {"name": "r²SCAN, with Löwdin's projections of the states", "program": "our DFT code", "known_error": "In our tests on 61 crystals, our DFT code and VASP agreed within 0.05 eV on a centre and 1 point on a share nine times in ten, but another choice of orbitals often changes a share by 10 to 60% of itself, and typically moves a centre by 0.1 eV, or by 0.3 for an early metal's d and 0.7 for a metal's p."}, "notes": ["Our DFT code projects the states on free atoms' orbitals, made orthogonal by Löwdin's method, and our own script averages over energy, so counts and shares are approximate.", "A shell's centre is the mean energy of the middle 80% of its filled states, over all its element's atoms, and its marks are the means around their 10% and 90% points. Its count includes its share of the bonds, so a formally empty shell has one too.", "Energies are from the Fermi level, and states are counted down to −12 eV, or −17 for Nb 4d and Al 3p. A shell may have gaps between its marks, so its centre is a mean and needn't be a level. Weight in a distant band can pull a mark far out, and the centre too.", "Densities of states are of both spins, and are converged to about 5%, except beside narrow peaks and in dips. Those at the Fermi level are averaged over about 0.1 eV, so beside a steep edge they take in its tail.", "The rest of the states lies in shells that aren't named, such as most elements' outer s, or in no orbital, as between the atoms. Most metals' empty p shells aren't projected on, so their neighbours' counts and shares take in part of that weight."], "values": {"filled_shells": {"Nb 4d": {"electrons_per_atom": 4.3, "centre_eV": -1.95, "lower_mark_eV": -3.9, "upper_mark_eV": -0.4}, "Ru 4d": {"electrons_per_atom": 7.2, "centre_eV": -2.72, "lower_mark_eV": -3.9, "upper_mark_eV": -1.1}, "Al 3p": {"electrons_per_atom": 2.2, "centre_eV": -2.51, "lower_mark_eV": -4.3, "upper_mark_eV": -0.8}}, "states_at_the_fermi_level_per_eV_per_atom": 0.91, "mean_states_per_eV_per_atom_in_ranges_from_the_fermi_level": {"−1.5 to 0 eV": 1.03, "−0.3 to 0 eV": 0.95, "0 to 0.3 eV": 0.94, "0 to 1.5 eV": 0.7}, "shares_at_the_fermi_level_percent": {"Nb 4d": 83, "Al 3p": 5, "Ru 4d": 2, "the rest": 10}, "states_at_the_fermi_level_per_eV_per_atom_of_its_element": {"Nb 4d": 1.01, "Ru 4d": 0.25, "Al 3p": 0.24}}, "structure": {"cell": {"a": 5.174, "b": 5.162, "c": 10.354}, "sites": [["Nb", "2m", 0, 0.2544, 0], ["Nb", "2n", 0, 0.2477, 0.5], ["Nb", "2s", 0.5, 0, 0.1194], ["Nb", "2s", 0.5, 0, 0.3711], ["Nb", "4x", 0.254, 0.5, 0.2468], ["Ru", "1f", 0.5, 0.5, 0], ["Al", "1h", 0.5, 0.5, 0.5], ["Al", "2q", 0, 0, 0.252]], "relaxed_in": "r²SCAN", "starting_structure": "a calculated one from the Alexandria database"}, "ground_state": {"method": "r²SCAN", "program": "our DFT code", "energy_above_hull_meV_per_atom": 13, "magnetic_order": "none"}, "notes_on_the_results": {"notes": ["Within 1.5 eV of the Fermi level the density of states, per eV and atom and averaged over about 0.1 eV, is highest (1.36) at −1.30 eV. It stays above half of that from −2.98 to −0.68 eV, which reaches beyond those 1.5 eV. Within 1.5 eV of the Fermi level it is lowest (0.48) at the upper end of that range."]}, "run_times": {"this_property": ["Our DFT code, r²SCAN single point with density of states (16 atoms, 196 k-points, 1,183-point k-mesh for the density of states): 83 s on 16 vCPUs (Intel Xeon)."]}}